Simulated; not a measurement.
{"formula": "Mg8RhZn2", "space_group": "C2/m", "property": "optical response and colour of a metal", "method": {"name": "r²SCAN", "program": "dft", "known_error": "In our tests on 21 metals, its reflectance near 633 nm missed the measured one by 4 percentage points in the median, but by 19 to 28 in copper, TiN and AuAl₂, and in an earlier test by 38 in VN."}, "notes": ["The spectrum is that of independent particles, without local fields or spin–orbit coupling. The free electrons' damping isn't calculated, but taken as 0.1 eV. The transitions between bands are smeared by 0.1 eV, and their lifetimes, which would smooth peaks and dips, are left out.", "A reflectance is a flat surface's at normal incidence, and the colour is that of its mirror reflection in daylight. They and ε are means over polarisations. The film is free-standing and has that mean ε, and the sunlight is AM1.5G. The sphere is far smaller than the wavelength, and a value for a range is a mean over photon energy.", "The lowest plasmon is taken as the first energy at which ε₁ rises through zero with an ε₂ under 2, or under 5 if that zero is sharp. The strongest peak of energy loss can lie far higher. Over 8 eV ε₁ often grazes zero, so the plasmon can be many eV wide, and another zero could have counted. Its energy hasn't been tested against measurement."], "structure": {"cell": {"a": 15.102, "b": 4.576, "c": 6.639, "beta": 113.35}, "sites": [["Mg", "4i", 0.1051, 0, 0.4295], ["Mg", "4i", 0.1608, 0, 0.9245], ["Mg", "4i", 0.3198, 0, 0.7565], ["Mg", "4i", 0.4793, 0, 0.2164], ["Rh", "2a", 0, 0, 0], ["Zn", "4i", 0.3153, 0, 0.3269]], "relaxed_in": "r²SCAN", "starting_structure": "a calculated one from the Alexandria database"}, "values": {"unscreened_plasma_energy_of_free_electrons_eV": 5.68, "least_unscreened_plasma_energy_over_polarisations_eV": 5.22, "polarisation_of_plasmon_and_onset": "in the direction in which the crystal conducts best", "lowest_plasmon_eV": 11.83, "interband_onset_eV": null, "reflectance_percent": {"450 nm": 74, "550 nm": 72, "633 nm": 72, "650 nm": 72}, "permittivity_at_633_nm": {"ε1": -16, "ε2": 23}, "interband_ε2": {"0.5 eV": 98, "0.75 eV": 55, "1 eV": 31, "1.25 eV": 24, "1.5 eV": 29, "2 eV": 22, "3 eV": 8.7, "5 eV": 2.2}, "plasmonic_quality_−ε1/ε2_at_633_nm": 0.7, "colour_CIELAB": {"L*": 88, "a*": -1, "b*": -1, "C*": 2}, "sunlight_absorbed_by_an_opaque_piece_percent": 25, "daylight_through_a_10_nm_film_percent": 18, "width_of_hyperbolic_range_eV": 0.0, "absorption_of_a_small_sphere_in_water_um2_per_um3": {"400 to 700 nm": 12, "700 to 1350 nm": 3.7}, "mean_interband_ε2_from_800_to_2500_nm": 42}, "ground_state": {"method": "r²SCAN", "program": "dft", "energy_above_hull_meV_per_atom": 50, "magnetic_order": "none"}, "notes_on_the_results": {"notes": ["The free electrons' plasma energy is 5.68 eV (6.0 along b, 5.8 at 11° from c and 5.2 at 13° from a). The plasmon is given for light polarised in the direction in which the crystal conducts best. With the transitions between bands, the lowest plasmon lies at 11.83 eV, where that polarisation's ε₁ rises through zero and ε₂, with the free electrons' part, is 0.37.", "For light polarised in the direction in which the crystal conducts best, the ε₂ of the transitions between bands is already over 1 at 0.3 eV, the lowest energy that is looked at, so no onset is given. A clear window, in which it stays under 1 just above the plasmon, is looked for only where the plasmon lies under 5 eV.", "At 633 nm, depending on the polarisation, the reflectance runs from 68 to 74%, a contrast of 5 points by the unrounded values.", "The absorption of a small sphere of it in water has no strong, clear peak between 0.5 and 5 eV, but rises to 199 μm² per μm³ by 5 eV. The sphere's plasmon needs ε₁ near −3.5 and a small ε₂."]}, "run_times": {"this_property": ["r²SCAN single point with independent-particle optics (11 atoms, 320 k-points, 80-point k-mesh for the optics, 129 bands, k·p interpolation between the k-points): 27 s on 16 vCPUs (AMD EPYC)."]}}